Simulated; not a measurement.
{"film": "amorphous Ga–Zn oxide (Ga:Zn = 5:1)", "defect": "one H in an oxygen vacancy", "series": "Single H atoms in oxygen vacancies in amorphous Ga–Zn oxide (Ga:Zn = 5:1), from site to site", "method": "Plane-wave PAW DFT in our DFT code, at the one k-point (¼, ¼, ¼) and at the film's own fixed lattice. r²SCAN found the structures, with the middle of a smooth cutoff at 330 eV in the searches and then at 540 eV. HSE06, DD-PBE0 and HISS are single points at those structures, at 510 eV. DD-PBE0 has 1/ε∞ = 0.309 of exact exchange, by the film's calculated ε∞, and HISS is a double range-separated hybrid. An even number of electrons was relaxed without spin, and then tested for a lower magnetic state in r²SCAN, but in the hybrids only at saddles with a narrow gap. \"HSE06, relaxed\" is no single point, but has each structure converged again in HSE06. At each charge DFT relaxed starting structures about the site, and for a full shell that stayed there a learned potential proposed more. The lowest form at the site was taken, which needn't be the lowest in the cell. Where hops were searched, it then settled, step by step, into any lower minimum that it reaches with its electrons kept, either over less than 0.2 eV or, if that minimum is no hop away, by a way no higher than its lowest hop. Values are for the settled form unless they say otherwise. Only forms with the H on metal were searched, and a hydroxyl beside trapped electrons may lie lower. Further electrons count as the defect's if a metal within 4.2 Å of the H has a good share of them, so their trap may be a new bond beside it. Some starts at −1 moved metals or an O by 1 to 3 Å to make room for one, and how fast such a form arises is unknown. The learned potential followed up only the first round of those starts, and only where that gave a new or lower form. A formation energy has the Fermi level at the conduction edge, counts O from ½O₂ and H from ½H₂ at rest, and has Kumagai and Oba's correction for a charge's images. A level (q/q′) is the Fermi level at which those charges tie. Levels are counted from the same method's conduction edge in the perfect cell, with its atoms at rest, so a negative one is in the gap and a positive one in the band. That edge is at Γ, from a 2×2×2 mesh. Electrons that spread over more than a quarter of the atoms are the band's, and give no value. Atoms' shares and charges, lengths and harmonic wavenumbers are r²SCAN's. A free energy adds the ideal gas and three modes for each atom that comes or goes, and no other change in the film's vibrations or edges. To see whether the glass itself had relaxed, each full shell's form was undone, with any missing O put back in the best of up to 25 holes. A form one hop away wasn't, and may include such a gain. It's the end of one of the lowest few hops, and others may end lower. In, Ga and Zn count as bonded to O within 2.65, 2.35 and 2.5 Å, and to H within 2.45, 2.2 and 2.25. A bond to O is broken or made if it passes that by 0.15 Å on both sides. Coordinates are in Å from the O, the vacant site, the H or the middle of two H.", "film's_making": "The film is modelled by 8 cubic, periodic and stoichiometric cells of 174 atoms, with no surface and no hydrogen of their own. A learned potential cooled each from a melt, at 10 K/ps from 1,900 to 700 K, at no pressure. r²SCAN relaxed the cells to zero pressure, though a cube keeps a shear stress of about 1 GPa, and aged them: it put a vacancy (neutral, and +2) or a proton at each O, or a hydride beside each metal atom, relaxed, undid that and relaxed again, and kept any form that was over 0.04 eV lower with no O–O or metal–metal bond. A wider search can still find lower ones. A sputtered or ALD film isn't made so, and its structure may differ.", "known_errors": "At 34 sites r²SCAN's search was repeated with twice the effort and another seed. Of their 60 forms, 49 kept their energy within 0.05 eV. Seven came out lower, by up to 0.4 eV (about 30% of r²SCAN's gap), and four higher, by up to 0.75. Forms in five compositions were relaxed again in cells eight times as large, in r²SCAN at the lower cutoff and with no new search. Some bare vacancies then gave their electrons to the band, and fell by 0.4 to 1.5 eV (30% of r²SCAN's gap or more), so the small cell can hold forms that a film wouldn't. They were all three neutral ones whose filled level lay within 0.3 eV of the conduction edge, three of 13 from there to 0.7, and seven of nine at +1 within 0.6, but none of 13 deeper forms. With electrons kept at the defect, 39 levels moved by 0.05 eV (root mean square; 4% of that gap), and 81 formation energies by 0.06, but 20 others, in which more than five atoms move over 0.5 Å, by 0.18 (15%). At the same structures, 16 r²SCAN levels differed in VASP by 0.04 eV, and 40 formation energies by 0.07 (root mean squares; 3 and 5% of the gap). From each method's conduction edge, 29 levels lay on average 0.57 eV higher in r²SCAN than in the RPA with G₀W₀'s edge, and 0.40 higher in HSE06 (19 and 14% of G₀W₀'s gap). DD-PBE0's and HISS's differed from the RPA's by 2 and 5% of it (root mean squares), though their gaps are 17% wider. Those tests were made before starts that rearrange the film were added at −1. With about twice the starts, that form's energy then stayed within 0.05 eV at 11 of 16 sites, fell at two, by up to 0.7 eV (about half of r²SCAN's gap), and rose at three, by up to 0.5. In cells eight times as large, 20 forms with two electrons trapped beside one H were relaxed again too. Five of the nine whose filled level lay over r²SCAN's conduction edge or within 0.3 eV of it gave them to the band, but none of 11 deeper ones. With their electrons kept, their levels moved by 0.05 eV (root mean square; 3% of r²SCAN's gap). ", "lab_check": "We found no measured thermodynamic level or formation energy of this defect in an amorphous film, so those and their trends with composition are unchecked. In crystalline ZnO, r²SCAN makes H on an O site a shallow donor, as is observed. Five of hydrogen's harmonic wavenumbers in crystalline ZnO and In₂O₃ were 5.3% from measured ones in r²SCAN (root mean square, with the stretches' anharmonicity taken out), which just misses our bar of 5%. This defect's two were 8% low and 5% high. HSE06's gap of amorphous InGaZnO₄ is 21% under measured ones, and DD-PBE0's and HISS's are 8 to 9% over.", "cell": {"atoms": "Ga60 Zn12 O102", "side_Å": 12.78, "film's_density_g/cm³": 5.2}, "site": "cell 4, site 165 (Ga3), an O that was chosen at random, apart from its cell's others", "that_O_in_the_perfect_film": {"its_metals_(and_how_many_O_each_has)": "Ga at 1.84 Å (4 O), Ga at 1.86 Å (4 O), Ga at 1.89 Å (4 O)", "Bader_charge_e": -1.3, "electron's_potential_energy_over_the_mean_at_O_eV": -0.44, "atoms_within_3.5_Å_xyz": "O 0.00 0.00 0.00; Ga 0.36 -0.60 1.70; Ga -1.43 1.19 -0.06; Ga 1.60 0.55 -0.85; O 2.17 -0.39 1.67; O 1.80 2.16 0.06; O -2.83 0.03 0.18; O 1.03 0.92 -2.56; O -1.00 2.53 1.11; O -0.88 -2.83 -0.42; O -1.42 2.18 -1.58; O -0.48 0.33 3.11; O 0.40 -2.37 2.09; O 3.12 -0.51 -0.94"}, "cell's_gap_eV": {"r²SCAN": 2.16, "HSE06": 3.33, "DD-PBE0": 4.65, "HISS": 4.38, "HSE06, relaxed": 3.34}, "calculated_static_permittivity_in_the_correction": 11.0, "charges": [{"charge": "+1", "starting_structures": "29", "hydrogen_is": "H on metal", "hydrogen": [{"nearest_O_Å": 2.389, "its_metals": "Ga at 1.62 Å (3 O), Ga at 1.69 Å (4 O)", "Bader_charge_e": -0.46}], "from_the_chosen_site_Å": 0.4, "film's_change": {"furthest_move": "O by 0.95 Å", "move_over_0.5_Å": "11 O, 5 Ga and 2 Zn", "bonds_broken": "6 Ga–O and 2 Zn–O", "bonds_made": "8 Ga–O and 3 Zn–O"}, "atoms_within_3.5_Å_xyz": "H 0.00 0.00 0.00; Ga -1.28 0.98 -0.12; Ga 0.18 -1.18 1.20; O 2.02 -1.09 0.67; Ga 2.20 -0.20 -1.08; O -0.40 -2.49 -0.23; O 2.20 1.36 -0.01; O -2.66 -0.21 0.09; O -0.96 2.28 1.10; O -0.51 -0.07 2.72; O -1.15 1.90 -1.70; O 1.26 0.45 -2.55; Ga -1.29 -2.65 -1.84; O 0.50 -2.71 2.13", "H's_wavenumbers_cm⁻¹": [1898, 1117, 656], "formation_energy_eV": {"r²SCAN": 4.55, "HSE06": 4.62, "DD-PBE0": 5.19, "HISS": 5.15, "HSE06, relaxed": 4.63}, "of_which_the_images'_correction_in_r²SCAN_eV": 0.11, "a_lower_form_one_hop_away": {"hop": "from H on metal to a hydroxyl", "barrier_in_r²SCAN_eV": 0.86, "formation_energy_eV": {"r²SCAN": 4.19, "HSE06": 4.21, "DD-PBE0": 4.83, "HISS": 4.88, "HSE06, relaxed": 4.23}}, "to_add_for_a_free_energy_eV": {"note": "Those two gases can't be in equilibrium together. In H₂, water sets a far lower potential for O, which wasn't calculated."}}, {"charge": "0", "starting_structures": "11, of which 1 gave electrons to the conduction band and 1 trapped their charge elsewhere in the film", "hydrogen_is": "H on metal", "hydrogen": [{"nearest_O_Å": 2.559, "its_metals": "Ga at 1.66 Å (3 O), Ga at 1.78 Å (4 O)", "Bader_charge_e": -0.47}], "trapped_electrons": {"of_the_highest_filled_level": "Ga with 3 O has 21% (and gains 0.43 e), Ga with 3 O has 17% (and gains 0.39 e)", "closest_of_those_metals": "Ga–Ga at 2.51 Å, against 2.91 in the perfect film"}, "from_the_chosen_site_Å": 0.25, "film's_change": {"furthest_move": "O by 1.25 Å", "move_over_0.5_Å": "3 O and 3 Ga", "bonds_broken": "2 Ga–O", "bonds_made": "4 Ga–O and 2 Zn–O"}, "trapped_electrons'_Kohn–Sham_level_eV": {"r²SCAN": -1.51, "HSE06": -2.41, "DD-PBE0": -3.65, "HISS": -3.26, "HSE06, relaxed": -2.28}, "formation_energy_eV": {"r²SCAN": 5.11, "HSE06": 5.18, "DD-PBE0": 5.32, "HISS": 5.72, "HSE06, relaxed": 5.18}}, {"charge": "−1", "starting_structures": "69, of which 6 gave electrons to the conduction band, 6 went to another place or bonding and 2 trapped their charge elsewhere in the film", "hydrogen_is": "H on metal", "hydrogen": [{"nearest_O_Å": 2.536, "its_metals": "Ga at 1.62 Å (3 O), Ga at 1.79 Å (4 O)", "Bader_charge_e": -0.45}], "trapped_electrons": {"of_the_highest_filled_level": "Ga with 3 O has 20% (and gains 0.62 e), Ga with 3 O has 18% (and gains 0.61 e)", "closest_of_those_metals": "Ga–Ga at 2.32 Å, against 2.91 in the perfect film"}, "from_the_chosen_site_Å": 0.28, "film's_change": {"furthest_move": "O by 1.51 Å", "move_over_0.5_Å": "4 O and 3 Ga", "bonds_broken": "2 Ga–O", "bonds_made": "4 Ga–O and 2 Zn–O"}, "atoms_within_3.5_Å_xyz": "H 0.00 0.00 0.00; Ga -1.29 0.96 0.19; Ga 1.73 0.31 -0.38; O 2.02 -0.59 1.41; O 1.15 0.88 -2.10; O -0.25 -2.37 1.03; O -2.75 -0.16 0.35; Ga 0.48 -1.38 2.36; O -0.85 2.28 1.37; O -1.39 2.06 -1.29; O 2.00 1.93 0.52; O -0.52 0.10 3.28; O 3.21 -0.68 -0.95; Ga -0.19 2.01 -2.81; Ga 0.71 -3.39 -0.22", "H's_wavenumbers_cm⁻¹": [1737, 980, 722], "trapped_electrons'_Kohn–Sham_level_eV": {"r²SCAN": -1.03, "HSE06": -1.84, "DD-PBE0": -3.02, "HISS": -2.56, "HSE06, relaxed": -1.84}, "formation_energy_eV": {"r²SCAN": 4.26, "HSE06": 3.98, "DD-PBE0": 3.57, "HISS": 4.1, "HSE06, relaxed": 3.95}, "of_which_the_images'_correction_in_r²SCAN_eV": 0.15, "to_add_for_a_free_energy_eV": {"note": "Those two gases can't be in equilibrium together. In H₂, water sets a far lower potential for O, which wasn't calculated."}}], "level_(+1/−1)_from_the_conduction_edge_eV": {"r²SCAN": -0.14, "HSE06": -0.32, "DD-PBE0": -0.81, "HISS": -0.53, "HSE06, relaxed": -0.34}, "that_level_with_the_lower_forms_one_hop_away_eV": {"r²SCAN": 0.04, "HSE06": -0.11, "DD-PBE0": -0.63, "HISS": -0.39, "HSE06, relaxed": -0.14}, "stable_charge_at_the_conduction_edge,_before_any_hop": {"r²SCAN": "−1", "HSE06": "−1", "DD-PBE0": "−1", "HISS": "−1", "HSE06, relaxed": "−1"}, "those_methods_agree_on_it": true, "formation_energy_of_this_site's_vacancy_with_no_H,_before_any_settling_elsewhere,_by_charge_eV": {"+2": {"r²SCAN": 4.09, "HSE06": 4.54, "DD-PBE0": 5.84, "HISS": 5.86, "HSE06, relaxed": 4.57}, "0": {"r²SCAN": 4.03, "HSE06": 3.89, "DD-PBE0": 4.04, "HISS": 4.39, "HSE06, relaxed": 3.89}}, "energy_of_filling_it_from_H₂,_for_each_H,_with_electrons_at_the_conduction_edge_eV": {"from charge 0 to +1": {"r²SCAN": 0.52, "HSE06": 0.72, "DD-PBE0": 1.15, "HISS": 0.77, "HSE06, relaxed": 0.74}, "from charge +2 to +1": {"r²SCAN": 0.46, "HSE06": 0.08, "DD-PBE0": -0.64, "HISS": -0.71, "HSE06, relaxed": 0.07}}, "notes": ["At charge +1, the film doesn't go back once the defect is undone, but in r²SCAN stays 0.06 eV over where it began.", "At charge 0, the program warns of unconfirmed_state in HISS.", "At charge −1, a start whose charge was trapped further off, and so doesn't count as this defect's, lay 0.7 eV lower in the search.", "In r²SCAN, the other charge is the stable one after that hop."], "note_on_the_runs": "A run of rough relaxations has up to four, with the time of all and the steps of the longest.", "run_times": ["rough r²SCAN relaxations of a search, in our DFT code, 44 runs (174 atoms): 140 to 2,031 s each on 4 vCPUs (AMD EPYC, Intel Xeon).", "relaxations with a learned potential, and not DFT, 3 runs (174 atoms): 5 to 8 s each on one shared H100.", "rough r²SCAN relaxations of a search, in our DFT code, 9 runs (174 atoms): 11 to 28 s each on one H100.", "r²SCAN relaxation and single point, in our DFT code, 5 runs (174 atoms): 13 to 15 s each on one H100.", "single points in HSE06, DD-PBE0, HISS, with the search for lower states, in our DFT code, 3 runs (174 atoms): 37 to 161 s each on one H100.", "HSE06 relaxation and single point, in our DFT code, 3 runs (174 atoms): 21 to 63 s each on one H100.", "r²SCAN force constants by finite differences, in our DFT code, 3 runs (174 atoms): 291 to 401 s each on 8 vCPUs (AMD EPYC 9755).", "the molecule O₂ in each method, in our DFT code (2 atoms): 44 s on one H200.", "the molecule H₂ in each method, in our DFT code (2 atoms): 41 s on one H200.", "rough r²SCAN relaxations of a search, in our DFT code (174 atoms): 8 s on one H200.", "r²SCAN relaxation and single point, in our DFT code (174 atoms): 11 s on one H200.", "single points in HSE06, DD-PBE0, HISS, with the search for lower states, in our DFT code (174 atoms): 35 s on one H200.", "HSE06 relaxation and single point, in our DFT code (174 atoms): 18 s on one H200.", "single points in r²SCAN, HSE06, DD-PBE0, HISS, with the search for lower states, in our DFT code (174 atoms): 113 s on one H200.", "single points in HSE06, with the search for lower states, in our DFT code (174 atoms): 34 s on one H200."]}